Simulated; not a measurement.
{"formula": "AgSc5S8", "space_group": "F-43m", "property": "phonon spectrum", "method": {"name": "harmonic phonons by finite displacements in r²SCAN", "program": "The DFT code for the forces and phonopy 4.13 for the interpolation, with our own scripts for the force constants and sums", "known_error": "In our tests of r²SCAN on insulators without moments, the highest optical frequency at Γ, without any longitudinal shift, was typically 1.3% from the measured one (91 crystals) and the entropy at 298 K 1.2% (62), with nine in ten within about 6 and 4%, but one soft polar mode was 30% too low."}, "notes": ["The force constants are from frozen waves at 3 distinct wavevectors, on a superlattice that is at least 15 Å across.", "The LO–TO splitting is from Born charges and ε∞ found by perturbation theory with r²SCAN.", "The optical frequencies at Γ are without the shift of the longitudinal modes.", "The sums over the modes are given whether or not the crystal survives to each temperature, and leave out anharmonicity and thermal expansion.", "An instability between the calculated wavevectors could be missed, as could a weak one to a uniform strain.", "The Debye temperature is that of a Debye spectrum with the same mean frequency, and can lie far from the usual one, which rests on the sound waves.", "The dispersion's lines are in the reciprocal axes of the conventional cell, and run from Γ up to the wave that doubles the primitive cell. A point with * is interpolated, which is least sure for the lowest branches, and can make a real mode imaginary. At ζ = 0 the longitudinal modes have their shift for that direction.", "The remaining notes are on the crystal's structure and ground state.", "r²SCAN puts Cu's and Ag's filled d levels too high, so such a compound's gap is typically 0.6 to 1.1 eV too narrow, and can close."], "structure": {"cell": {"a": 10.731}, "sites": [["Ag", "4a", 0, 0, 0], ["Sc", "4c", 0.25, 0.25, 0.25], ["Sc", "16e", 0.6299, 0.6299, 0.6299], ["S", "16e", 0.3828, 0.3828, 0.3828], ["S", "16e", 0.8654, 0.8654, 0.8654]], "relaxed_in": "r²SCAN", "starting_structure": "a calculated one from the Alexandria database"}, "values": {"has_imaginary_modes": false, "highest_frequency_cm-1": 401, "optical_frequencies_at_gamma_cm-1": [82, 82, 82, 91, 91, 91, 134, 134, 134, 148, 148, 190, 190, 190, 205, 205, 220, 220, 220, 237, 237, 237, 242, 242, 242, 264, 264, 286, 286, 286, 287, 328, 328, 328, 353, 353, 353, 360, 374], "highest_longitudinal_frequency_at_gamma_cm-1": 401, "frequencies_at_zone_boundary_cm-1": {"L": [47, 47, 75, 75, 77, 85, 106, 106, 128, 128, 149, 157, 165, 165, 174, 195, 200, 200, 201, 201, 219, 219, 232, 232, 240, 251, 258, 258, 260, 260, 282, 282, 286, 307, 328, 328, 337, 339, 339, 356, 390, 393], "X": [55, 55, 79, 79, 79, 107, 107, 111, 125, 135, 158, 158, 160, 165, 184, 184, 199, 200, 208, 210, 210, 214, 234, 236, 236, 252, 253, 253, 257, 258, 291, 291, 294, 303, 328, 328, 341, 341, 345, 349, 362, 393]}, "dispersion_cm-1": {"(ζ, 0, 0)": {"ζ = 0": [0, 0, 0, 82, 82, 83, 91, 91, 91, 134, 134, 134, 148, 148, 190, 190, 190, 205, 205, 220, 220, 229, 237, 237, 242, 242, 242, 262, 264, 264, 286, 286, 287, 292, 328, 328, 351, 353, 353, 360, 374, 401], "ζ = 1/2*": [43, 43, 71, 78, 78, 97, 100, 101, 101, 127, 141, 141, 142, 169, 193, 193, 195, 203, 209, 215, 215, 229, 233, 233, 247, 248, 250, 250, 260, 261, 286, 286, 288, 293, 327, 327, 343, 349, 349, 359, 376, 394], "ζ = 1": [55, 55, 79, 79, 79, 107, 107, 111, 125, 135, 158, 158, 160, 165, 184, 184, 199, 200, 208, 210, 210, 214, 234, 236, 236, 252, 253, 253, 257, 258, 291, 291, 294, 303, 328, 328, 341, 341, 345, 349, 362, 393]}, "(ζ, ζ, 0)": {"ζ = 0": [0, 0, 0, 82, 82, 83, 91, 91, 91, 134, 134, 134, 148, 148, 190, 190, 190, 205, 205, 220, 220, 229, 237, 237, 242, 242, 242, 262, 264, 264, 286, 286, 287, 292, 328, 328, 351, 353, 353, 360, 374, 401], "ζ = 1/2*": [45, 58, 75, 75, 84, 93, 104, 107, 123, 124, 134, 152, 163, 166, 192, 196, 198, 200, 202, 207, 215, 219, 229, 238, 241, 244, 256, 258, 259, 259, 283, 289, 294, 298, 328, 328, 336, 337, 349, 357, 381, 391], "ζ = 1": [55, 55, 79, 79, 79, 107, 107, 111, 125, 135, 158, 158, 160, 165, 184, 184, 199, 200, 208, 210, 210, 214, 234, 236, 236, 252, 253, 253, 257, 258, 291, 291, 294, 303, 328, 328, 341, 341, 345, 349, 362, 393]}, "(ζ, ζ, ζ)": {"ζ = 0": [0, 0, 0, 82, 82, 83, 91, 91, 91, 134, 134, 134, 148, 148, 190, 190, 190, 205, 205, 220, 220, 229, 237, 237, 242, 242, 242, 262, 264, 264, 286, 286, 287, 292, 328, 328, 351, 353, 353, 360, 374, 401], "ζ = 1/4*": [32, 32, 69, 78, 78, 88, 98, 100, 100, 129, 129, 143, 157, 157, 193, 194, 194, 204, 204, 216, 221, 221, 232, 232, 241, 252, 252, 254, 262, 262, 284, 284, 287, 297, 327, 327, 344, 347, 347, 362, 379, 398], "ζ = 1/2": [47, 47, 75, 75, 77, 85, 106, 106, 128, 128, 149, 157, 165, 165, 174, 195, 200, 200, 201, 201, 219, 219, 232, 232, 240, 251, 258, 258, 260, 260, 282, 282, 286, 307, 328, 328, 337, 339, 339, 356, 390, 393]}}, "density_of_states": {"bin_width_cm-1": 25, "percent_of_modes": [0, 2, 4, 9, 7, 5, 7, 8, 11, 10, 10, 8, 1, 12, 3, 4, 0]}, "mean_frequency_cm-1": 216, "mean_frequency_by_element_cm-1": {"Ag": 84, "Sc": 209, "S": 237}, "debye_temperature_of_the_mean_frequency_K": 415, "widest_gap_cm-1": 20, "branch_groups": [{"branches": 30, "range_cm-1": [0, 264], "kinetic_energy_percent": {"S": 53, "Sc": 37}}, {"branches": 4, "range_cm-1": [282, 307], "kinetic_energy_percent": {"S": 67, "Sc": 32}}, {"branches": 8, "range_cm-1": [327, 401], "kinetic_energy_percent": {"S": 68, "Sc": 32}}], "zero_point_energy_meV_per_atom": 40.2, "vibrational_free_energy_meV_per_atom": {"50 K": 40, "100 K": 37, "200 K": 22, "298 K": -2, "600 K": -119, "1000 K": -333}, "vibrational_entropy_J_per_K_mol_atoms": {"50 K": 2.4, "100 K": 8.2, "200 K": 19.7, "298 K": 28.3, "600 K": 44.7, "1000 K": 57.3}, "isochoric_heat_capacity_J_per_K_mol_atoms": {"50 K": 4.9, "100 K": 12.5, "200 K": 20.1, "298 K": 22.5, "600 K": 24.3, "1000 K": 24.7}, "isochoric_specific_heat_at_298_K_J_per_g_K": 0.535, "mean_on_site_force_constant_N_per_m": {"Ag": 58, "Sc": 139, "S": 120}, "rms_displacement_along_one_axis_at_298_K_Å": {"Ag": 0.124, "Sc": 0.099, "S": 0.098}, "rms_displacement_along_one_axis_at_0_K_Å": {"Ag": 0.047, "Sc": 0.049, "S": 0.052}}, "ground_state": {"method": "r²SCAN", "program": "dft", "energy_above_hull_meV_per_atom": 31, "magnetic_order": "none"}, "notes_on_the_results": {"notes": ["The zone's boundary is listed only where a wave doubles the cell. The softest mode there has 38% of its kinetic energy on Ag, 32% on S and 29% on Sc, and moves the atoms mostly across the wavevector. Ag moves furthest."]}, "run_times": {"this_property": ["r²SCAN single point, 7 runs (14 atoms, 4×4×4 k-mesh): 15 to 29 s each on 4 vCPUs (AMD EPYC), summing to 3.0 min.", "r²SCAN single point, 18 runs (28 atoms, 32 k-points): 16 to 22 s each on 16 vCPUs (AMD EPYC), summing to 5.7 min.", "r²SCAN DFPT permittivity and Born charges with their ground state (14 atoms, 4×4×4 k-mesh, further k-points of its own for the field's response): 14 s on 16 vCPUs (AMD EPYC).", "phonopy, phonon spectrum and thermal properties from given force constants (14 atoms): 2 s on 4 vCPUs (AMD EPYC).", "phonopy, phonon density of states from given force constants (14 atoms): 2 s on 4 vCPUs (AMD EPYC).", "phonopy, phonon dispersion from given force constants (14 atoms): 2 s on 4 vCPUs (AMD EPYC).", "Together these used 1.8 vCPU-hours."]}}